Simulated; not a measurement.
{"formula": "Sc3Pd7Si4", "space_group": "C2/m", "property": "plasma frequency and Fermi velocity", "method": {"name": "r²SCAN", "program": "The DFT code and BoltzTraP2 26.3.1", "known_error": "In our tests on 28 metals, its plasma frequencies missed the measured ones by 13% in the median and were mostly too high, most of all in the magnets Fe and FeSn, at 1.7 and 2.6 times the measured."}, "notes": ["BoltzTraP2 interpolated the bands from 706 irreducible k-points. The sums over the Fermi surface are at 300 K, without spin–orbit coupling. The plasma frequency is Drude's, unscreened. All electrons are taken to have one mean free path λ, which isn't calculated. Correlations that make electrons heavier are left out."], "structure": {"cell": {"a": 15.022, "b": 3.91, "c": 9.134, "beta": 124.41}, "sites": [["Sc", "2a", 0, 0, 0], ["Sc", "4i", 0.3258, 0, 0.3285], ["Pd", "2c", 0, 0, 0.5], ["Pd", "4i", 0.1699, 0, 0.4242], ["Pd", "4i", 0.3063, 0, 0.9649], ["Pd", "4i", 0.4909, 0, 0.7227], ["Si", "4i", 0.1102, 0, 0.8261], ["Si", "4i", 0.3336, 0, 0.7337]], "relaxed_in": "r²SCAN", "starting_structure": "a calculated one from the Alexandria database"}, "values": {"plasma_frequency_eV": 2.78, "rms_fermi_velocity_1e5_m_per_s": 3.15, "resistivity_times_mean_free_path_1e-16_ohm_m2": 21.9, "lowest_plasma_frequency_eV": 2.29, "highest_plasma_frequency_eV": 3.18, "resistivity_times_mean_free_path_along_best_axis_1e-16_ohm_m2": 16.0, "resistivity_times_mean_free_path_along_worst_axis_1e-16_ohm_m2": 33.1}, "ground_state": {"method": "r²SCAN", "program": "dft", "energy_above_hull_meV_per_atom": 17, "magnetic_order": "none"}, "notes_on_the_results": {"notes": ["The plasma frequency is 3.18 eV along b, 2.78 along a and 2.29 normal to the ab plane, with a root mean square of 2.78. On their own k-mesh, these sums have 0.47 states per eV and atom at the Fermi level.", "The resistivity times λ is 16.0 × 10⁻¹⁶ Ω m² along b, 22.8 at 5° from a and 33.1 at 5° from the normal to the ab plane, with a harmonic mean of 21.9."]}, "run_times": {"this_property": ["r²SCAN single point with band energies, 5 runs (14 atoms, 240 k-points): from 17 s (bands at 104 k-points) to 45 s (bands at 706 k-points) on 16 vCPUs (AMD EPYC), summing to 2.5 min.", "BoltzTraP2, band interpolation and Boltzmann transport, 3 runs (14 atoms, 7 bands): from 3 s (104 irreducible k-points) to 5 s (706 irreducible k-points) on 4 vCPUs (AMD EPYC), summing to 11 s.", "Together these used 40 vCPU-minutes."]}}